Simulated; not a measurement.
{"fragment": "MoO(HCl)NCl3", "formula": "MoHNOCl4", "face": "β-Mo₂N(001)", "about": "Part of a network of reactions for the thermal atomic layer deposition of Mo2N on itself. The slab was cut from the crystal at rev-vdW-DF2's lattice (a = 4.244, c = 7.987 Å), and is 10.3 Å thick, with its lowest 67% of atoms held and Mo and N outermost. In rev-vdW-DF2 it had the lowest surface energy of 12 endings with the film's own formula, of 8 low-index faces that aren't polar, each in its smallest cell. In rev-vdW-DF2's tests of this slab with Cl, CO and an adatom, a finer k-mesh than the energies' moved an energy of adsorption by up to 0.03 eV (1.3%), a wider cell (where the site was the same) by 0.01 eV (0.4%), and more held layers by 0.01 eV (0.6%), where the percentages are of those energies' mean size. In rev-vdW-DF2 3.5% of the bulk crystal's phonon modes are imaginary, down to 125i cm⁻¹, so it may distort, though this slab didn't. By that functional's static energies this ending would take up more N wherever the film is stable, so a lone fragment here binds to a face that would probably be partly covered. Vibrations are taken on a rigid slab, so by the reduced mass the stretch of a bond to one of its N, other than H's, can be a quarter or more too low. The film is taken to be this form of the crystal, though it may grow in another, or be amorphous.", "method": "Plane-wave PAW DFT. rev-vdW-DF2 made the structures and vibrations, from starts that learned potentials proposed, and r²SCAN+rVV10, optB88-vdW and RPBE are single points on those structures. optB88-vdW is close kin to rev-vdW-DF2, so their agreement shows little, and RPBE has no dispersion, so it binds large fragments too weakly. A star marks what is adsorbed. Each fragment is alone in its cell on a clean face, where a film that grows is crowded and rough. Energies are electronic, with no zero-point energy unless they say so. The slab is Mo72N36, with its lowest 72 atoms held, in a cell of 1.08 nm² by 27.5 Å, with a dipole correction. Its k-mesh is 2×2 shifted for structures and 3×3 shifted for energies, which are extrapolated from a Gaussian smearing of 0.2 eV. Each energy had a search for lower electronic states. rev-vdW-DF2's also tested for a magnet, and the other methods have spin only where it found one. Free molecules and solids were relaxed in rev-vdW-DF2 too, in cells and meshes of their own, and each method has one cutoff for them and the slab. Atoms count as bonded within 1.22 times the sum of their covalent radii plus 0.1 Å, and hollows of different stacking aren't told apart. Wavenumbers are with the slab held still, so by the reduced mass the stretch of a bond to one of its atoms is too low, by up to about half where that atom is much the lighter.", "search": "The learned potential PET-MAD relaxed 112 starts, which were made by docking it at random sites. It then tried 96 changes to the lowest. Another learned potential relaxed 144 more starts. DFT relaxed 2 of the proposed structures.", "known_errors": ["Against 9 binding energies of H, O and small molecules on Ru, Rh and Ir, derived from measurements, the mean absolute error was 0.33 eV (29% of the mean size) in rev-vdW-DF2, 0.49 (43%) in r²SCAN+rVV10, 0.33 (29%) in optB88-vdW and 0.29 (25%) in RPBE. In rev-vdW-DF2, all of them were too strong. RPBE's error is mostly that of NH₃ and two alkanes, which it binds too weakly or not at all. In rev-vdW-DF2, 7 differences between them of over 0.2 eV (0.61 on average) were 25% off, and 100% had the right sign. So rev-vdW-DF2 missed our pass mark (0.2 eV and 25%, with differences under 50% off and 85% right in sign). Trends between faces are barely tested. No measured case had a halogen, a precursor or a large ligand, or was on Mo or a compound.", "In all 26 whole reactions that were checked against tabulated enthalpies (of metal halides, carbonyls and RuO₄), all four methods put the way from the gaseous precursor to the film too far uphill, by a mean 1.6 to 1.9 eV a molecule (47% to 57% of the mean size). Their spread doesn't show this error, and how it's shared among the steps is unknown.", "A random 75 early fragments were searched again, about three times as hard and from another seed. In rev-vdW-DF2 that found a state over 0.1 eV lower (3% of a mean formation energy) in 6 of them, by at most 0.8 eV. The larger ones among them had had about 50 to 65 starts on PET-MAD, where later ones have 112."], "first_starts_that_became_something_else_on_PET-MAD": {"MoONCl3* + Cl* + H*": 16, "MoONCl2* + 2 Cl* + H*": 15, "MoO(HCl)NCl2* + Cl*": 14, "Mo(OH)NCl2* + 2 Cl*": 11, "others": 51}, "formation_energy_eV": {"reaction": "Mo(solid) + 4 HCl(g) + NH3(g) + H2O(g) → MoO(HCl)NCl3* + 4 H2(g)", "rev-vdW-DF2": -5.49, "r²SCAN+rVV10": -5.93, "optB88-vdW": -5.91, "RPBE": -2.68, "range": "3.25 eV, 65% of their mean size (0.44 eV without RPBE)", "signs": "agree"}, "in_rev-vdW-DF2": {"bonded": "Mo to 4 Mo; Cl to 1 Mo (×3); N to 5 Mo; O to 1 Mo", "bonds_to_the_slab_Å": {"Mo1–Mo(s)": [2.62, 2.73, 3.24, 3.33], "Cl4–Mo(s)": [2.48], "Cl5–Mo(s)": [2.5], "Cl6–Mo(s)": [2.46], "N7–Mo(s)": [2.03, 2.1, 2.12, 2.21, 2.62], "O8–Mo(s)": [1.96]}, "own_bonds_Å": {"Mo1–Cl2": 2.78, "Cl2–H3": 1.3, "Mo1–Cl4": 2.51, "Mo1–Cl5": 2.62, "Mo1–Cl6": 2.45, "Mo1–N7": 2.05, "Mo1–O8": 1.9}, "bader_charge_e": -2.42, "bader_charges_e": {"Mo1": 1.51, "Cl2": -0.24, "H3": 0.31, "Cl4": -0.56, "Cl5": -0.61, "Cl6": -0.56, "N7": -1.31, "O8": -0.94}, "work_function_eV": {"clean": 4.15, "with_it": 4.1}, "d_band_centre_of_the_bonded_atoms_when_clean_eV": -0.33, "largest_move_of_a_slab_atom_Å": 0.45, "wavenumbers_cm-1": "47 59 88 92 108 112 129 137 150 171 195 203 220 237 251 268 290 401 420 438 566 593 637 2776", "structure_Å": "Mo1 0.00 0.00 1.78; Cl2 0.20 -0.22 4.55; H3 -0.78 0.61 4.74; Cl4 -1.89 -1.59 2.21; Cl5 -1.85 1.74 2.40; Cl6 1.80 1.63 2.13; N7 -0.75 0.25 -0.10; O8 1.21 -1.47 1.82; Mo(s) -1.93 -1.61 -0.27; Mo(s) 1.05 1.36 -0.19; Mo(s) -2.19 1.68 -0.07; Mo(s) 1.06 -1.64 -0.13; Mo(s) -0.40 -0.25 -2.11"}, "doubts": ["Some of these results are doubtful; see the notes after them."], "notes_on_the_results": {"doubts": ["In DFT 1 of its 2 starts didn't stay whole, and the lowest of those became Mo(OH)NCl4*, so this minimum may be a high and short-lived one, whose energy is no guide to how strongly the face binds it."]}, "run_times": ["a search for a fragment's poses with the learned potential PET-MAD (116 atoms): 2,008 s on 16 vCPUs (Intel Xeon).", "relaxations with a learned potential, and not DFT (116 atoms): 31 s on one shared H100.", "rev-vdW-DF2 relaxation of a slab, 3 runs (108 to 116 atoms): 56 to 710 s each on 16 vCPUs (AMD EPYC, Intel Xeon).", "rev-vdW-DF2 single point on a slab, with a search for lower electronic states, 3 runs (108 to 116 atoms): 31 to 1,487 s each on 16 vCPUs (AMD EPYC, Intel Xeon).", "r²SCAN+rVV10 single point on a slab, with a search for lower electronic states, 2 runs (108 to 116 atoms): 227 to 318 s each on 16 vCPUs (AMD EPYC, Intel Xeon).", "optB88-vdW single point on a slab, with a search for lower electronic states, 2 runs (108 to 116 atoms): 95 to 276 s each on 16 vCPUs (Intel Xeon).", "RPBE single point on a slab, with a search for lower electronic states, 2 runs (108 to 116 atoms): 63 to 122 s each on 16 vCPUs (AMD EPYC, Intel Xeon).", "rev-vdW-DF2 force constants of an adsorbate by finite differences in the DFT code, 2 runs (116 atoms): 485 to 812 s each on 16 vCPUs (AMD EPYC, Intel Xeon)."]}